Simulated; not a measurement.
{"formula": "Sc8CTe4Se3", "space_group": "R-3m", "property": "optical response and colour of a metal", "method": {"name": "r²SCAN", "program": "dft", "known_error": "In our tests on 21 metals, its reflectance near 633 nm missed the measured one by 4 percentage points in the median, but by 19 to 28 in copper, TiN and AuAl₂, and in an earlier test by 38 in VN."}, "notes": ["The spectrum is that of independent particles, without local fields or spin–orbit coupling. The free electrons' damping isn't calculated, but taken as 0.1 eV. The transitions between bands are smeared by 0.1 eV, and their lifetimes, which would smooth peaks and dips, are left out.", "A reflectance is a flat surface's at normal incidence, and the colour is that of its mirror reflection in daylight. They and ε are means over polarisations. The film is free-standing and has that mean ε, and the sunlight is AM1.5G. The sphere is far smaller than the wavelength, and a value for a range is a mean over photon energy. The dip is the lowest clear local minimum from 390 to 750 nm, and its place is only rough.", "The lowest plasmon is taken as the first energy at which ε₁ rises through zero with an ε₂ under 2, or under 5 if that zero is sharp. The strongest peak of energy loss can lie far higher. Over 8 eV ε₁ often grazes zero, so the plasmon can be many eV wide, and another zero could have counted. Its energy hasn't been tested against measurement."], "structure": {"cell": {"a": 7.82, "c": 19.794}, "sites": [["Sc", "6c", 0, 0, 0.2613], ["Sc", "18h", 0.1453, 0.8547, 0.0652], ["C", "3a", 0, 0, 0], ["Te", "3b", 0, 0, 0.5], ["Te", "9d", 0.5, 0, 0.5], ["Se", "9e", 0.5, 0, 0]], "relaxed_in": "r²SCAN", "starting_structure": "a calculated one from the Alexandria database"}, "values": {"unscreened_plasma_energy_of_free_electrons_eV": 1.99, "least_unscreened_plasma_energy_over_polarisations_eV": 1.45, "polarisation_of_plasmon_and_onset": "across c", "lowest_plasmon_eV": 17.39, "interband_onset_eV": null, "reflectance_percent": {"450 nm": 27, "550 nm": 25, "633 nm": 32, "650 nm": 34}, "permittivity_at_633_nm": {"ε1": 1.9, "ε2": 7.2}, "dip_in_reflectance": {"wavelength_nm": 520, "reflectance_percent": 24}, "interband_ε2": {"0.5 eV": 30, "0.75 eV": 27, "1 eV": 18, "1.25 eV": 12, "1.5 eV": 12, "2 eV": 6.8, "3 eV": 6.6, "5 eV": 9.0}, "colour_CIELAB": {"L*": 58, "a*": 8, "b*": -1, "C*": 8}, "sunlight_absorbed_by_an_opaque_piece_percent": 59, "daylight_through_a_10_nm_film_percent": 56, "width_of_hyperbolic_range_eV": 0.0, "absorption_of_a_small_sphere_in_water_um2_per_um3": {"400 to 700 nm": 15, "700 to 1350 nm": 10}, "mean_interband_ε2_from_800_to_2500_nm": 19}, "ground_state": {"method": "r²SCAN", "program": "dft", "energy_above_hull_meV_per_atom": 39, "magnetic_order": "none"}, "notes_on_the_results": {"notes": ["The free electrons' plasma energy is 1.99 eV (2.2 across c and 1.4 along c). The plasmon is given for light polarised across c, where the crystal conducts best. That polarisation's ε₁ first rises through zero at 1.81 eV, but with an ε₂ of 7.1 that is too damped to count as a plasmon. The lowest zero that is sharp, or has little loss, is the plasmon at 17.39 eV.", "Up to 8 eV, the mean ε₂ of the transitions between bands has a local peak of 10 at 3.9 eV. For light polarised across c, the ε₂ of the transitions between bands is already over 1 at 0.3 eV, the lowest energy that is looked at, so no onset is given. A clear window, in which it stays under 1 just above the plasmon, is looked for only where the plasmon lies under 5 eV.", "At 633 nm, depending on the polarisation, it reflects 29% across c and 38% along c, a contrast of 8 points by the unrounded values.", "Between 0.5 and 5 eV, a small sphere of it in water absorbs with its most prominent peak at 1.92 eV, where its cross-section for each volume is 20 μm² per μm³ and ε is 0.71 + 5.9i for the polarisation that absorbs most. By 5 eV that cross-section has risen further, to 44. The sphere's plasmon needs ε₁ near −3.5 and a small ε₂.", "From 0.36 eV to 1.80 eV, ε₁ is negative for one polarisation and positive for another, and that is the widest of several such stretches. But to count as hyperbolic it has to be larger in size than ε₂ in both, and no such range is 0.05 eV wide. Within that stretch it comes nearest at 1.08 eV, where ε is −9.4 + 16i across c and 14 + 14i along c."]}, "run_times": {"this_property": ["r²SCAN single point with independent-particle optics (16 atoms, 6×6×6 k-mesh, 242 bands, k·p interpolation between the k-points): 4.6 min on 4 vCPUs (Intel Xeon)."]}}